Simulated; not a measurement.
{"formula": "Ba3SrO4", "space_group": "Cmmm", "property": "point defect", "of": {"defect": "La on Ba's site", "site": ["Ba", "4f", 0.25, 0.25, 0.5]}, "method": {"name": "DD-RSH-CAM supercell at one k-point, with the atoms held where r²SCAN left them after a search in PBEsol, and corrected for its size", "program": "VASP 6.6.1, with our DFT code for the band gap and the permittivities, and pydefect 0.10.1 for the correction", "known_error": "Seventeen donors' levels were 0.19 eV from measured ones on average, but the six deeper than 0.1 eV were 0.4 off and the worst 1.7."}, "notes": ["Only the nearest neighbours are listed, so longer bonds may be left out.", "The remaining notes are on the crystal's structure and ground state.", "The gap in r²SCAN is typically 20 to 30% too narrow, by our tests."], "caution": "Some of these results are doubtful; see the notes after them.", "values": {"host_band_gap_eV": 4.72, "stable_charges": [1, 0], "further_charges_may_be_stable": true, "transition_levels": [{"charges": "+1/0", "above_valence_band_eV": 4.72, "below_conduction_band_eV": 0.0, "kind": "shallow donor"}]}, "structure": {"cell": {"a": 7.719, "b": 10.903, "c": 3.853}, "sites": [["Ba", "2a", 0, 0, 0], ["Ba", "4f", 0.25, 0.25, 0.5], ["Sr", "2b", 0.5, 0, 0], ["O", "4h", 0.2595, 0, 0.5], ["O", "4i", 0, 0.2559, 0]], "relaxed_in": "r²SCAN", "starting_structure": "a calculated one from the Alexandria database"}, "ground_state": {"method": "r²SCAN", "program": "our DFT code", "energy_above_hull_meV_per_atom": 24, "magnetic_order": "none"}, "notes_on_the_results": {"notes": ["Charges from +1 to −1 were calculated, in a supercell of 48 atoms whose images lie 10.2 Å apart. There, at one mean-value k-point, away from Γ, VASP relaxed ten defect structures with PBEsol, and then, with r²SCAN, the best at each charge that the defect held. A relaxation stops, often at its first step in the second functional, once it is predicted to gain under 4 meV more in the first or 8 meV in the second, and that gain is counted. One that runs out of steps may have up to 50 meV left. The size correction (after Kumagai and Oba) uses a static permittivity of 49 to 64 by axis. Of two sites it is on the one that is lowest at a charge of +1, by 0.36 eV in PBEsol. Its other charges were started only there, and on another site its levels may differ.", "VASP then ran DD-RSH-CAM on two of the defect's structures and on the perfect cell, with the atoms held. Those are the states that were stable in r²SCAN or might become so, with any other spin that lay lowest in PBEsol but that neither of the two could hold, and the hybrid hasn't tested any other charge. The valence-band top is the perfect cell's highest level, moved by r²SCAN's step from its k-point to the true top, and the gap of 4.7 eV is DD-RSH-CAM's by our DFT code. DD-RSH-CAM's share of exact exchange falls from 100% at short range to 26% at long range, which is the inverse of the crystal's electronic permittivity, and is half way between at 0.4 Å.", "As the Fermi level rises through the gap, the defect's charge goes from +1 to 0. (+1/0) is shallow: no deeper state of its electron was found, and a hydrogen-like model with a calculated band mass of 0.5 free-electron masses binds it by under 0.01 eV. No negative state was found to be stable in the gap.", "Counting from the valence-band top, the study from r²SCAN's energies, in HSE06's gap of 3.4 eV, has (+1/0) shallow, under 0.01 eV from the conduction-band bottom by a hydrogen-like model.", "At a charge of +1, it has 6 O at 2.46 to 2.53 Å, where Ba had 6 O at 2.73 Å.", "In DD-RSH-CAM some of the charge is in a band at a charge of 0, so that state is left out.", "Where La has a partly filled d or f shell, its levels are less sure, since its structures and spins come from semilocal functionals, and a hybrid too can misplace such a shell. At a charge of −1 the extra electrons spread widely from each of the search's usual starting structures that settled in PBEsol, whose conduction band lies too low. So three distorted starting structures were relaxed again at a k-point where that band lies 0.61 eV higher. None gave a settled structure with those electrons localised in the gap. A DX centre isn't ruled out.", "These further numbers aren't settled. A state at a charge of 0 isn't counted, since some of the charge is in a band. If it is counted, then by DD-RSH-CAM's own states, at +1 and 0, (+1/0) lies 0.11 eV below the conduction-band bottom. The energy of so spread an electron depends on the cell. At its one k-point, the perfect crystal's lowest empty level lies 0.38 eV above the conduction-band bottom, and the electron gains up to 0.47 eV by exchange with itself.", "A shallow level's depth isn't the hybrid's own, since the model takes its mass and permittivity from the study in r²SCAN. In our tests on nine oxides of Zn, Cd or main-group metals, DD-RSH-CAM's gap was always wider than the measured one, by 0.7 eV on average. So this gap may be too wide, and levels may lie nearer one edge or both than is given."]}, "run_times": {"this_property": ["Our DFT code, r²SCAN DFPT permittivity and Born charges with their ground state (8 atoms, 96 k-points, further k-points of its own for the field's response): 14 s on 16 vCPUs (AMD EPYC).", "Our DFT code, RPA@r²SCAN dielectric matrix at one q-point with its ground state (8 atoms, 2 k-points, 676 empty bands, 150 eV screening cutoff): 8 s on 16 vCPUs (AMD EPYC).", "Our DFT code, DD-RSH-CAM single point (8 atoms, 54 k-points): 26 s on 16 vCPUs (AMD EPYC).", "Our DFT code, DD-RSH-CAM's screened stand-in single point with band energies (8 atoms, 54 k-points, bands at 1 k-point): 34 s on 16 vCPUs (AMD EPYC).", "Our DFT code, r²SCAN single point (8 atoms, 54 k-points): 5 s on 4 vCPUs (AMD EPYC).", "Our DFT code, HSE06 single point with band energies (8 atoms, 54 k-points, bands at 1 k-point): 27 s on 16 vCPUs (AMD EPYC).", "Our DFT code, r²SCAN single point with band energies (8 atoms, 128 k-points, bands at 4 k-points): 7 s on 4 vCPUs (AMD EPYC).", "Our DFT code, r²SCAN DFPT Γ-point phonons, permittivity and Born charges with their ground state (8 atoms, 96 k-points, further k-points of its own for the field's response): 20 s on 16 vCPUs (AMD EPYC).", "pydefect, finite-size charge corrections, 10 runs: 2 to 3 s each on 4 vCPUs (AMD EPYC), summing to 21 s.", "Its runs, timed or not, include those on the perfect crystal, and the semilocal search for the defect's structures."]}}